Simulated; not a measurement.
{"series": "AlN with n La on cation sites, in a cell of 48 formula units, with the dopants confined to every second basal plane, stress-free", "what_changes": "the number n", "about": "These values are gathered from the members' own records, and the series may have further members that aren't given here. A pair of members is compared in the methods that have both. The methods disagree on it if two put it in opposite orders, each by more than any stated margin, and it's otherwise too close to tell if one is within that margin. Signs are counted likewise. A percentage is null where the mean size is within the margin. Agreement between methods doesn't show that they're right.", "quantities": [{"quantity": "the rock salt phase's energy over the wurtzite phase's, in meV per formula unit", "methods_and_checks": ["DFT, from structures that the learned potential PET-MAD proposed. Each semilocal functional has its own relaxations, and any other method is a single point on those of r²SCAN+rVV10. Rock salt's cations are always quasi-random. The nearest checks against measurements follow, for r²SCAN+rVV10. The dopant's share past which rock salt is lower than wurtzite, against where it first appears in films: 33% off on 4 values (mark 25%). This missed our marks. It's 49% against 35 to 40% in AlScN, 37% against 58% in ZnMgO, and 19% against 30% in AlCrN."], "members": [{"member": "n = 0 (Al48N48)", "r²SCAN+rVV10": 300.9, "r²SCAN": 342.2, "PBEsol": 208.7, "LDA": 194.0, "HSE06": 290.4, "RPA@r²SCAN": 313.4}, {"member": "n = 4 (Al44La4N48)", "r²SCAN+rVV10": 446.2, "r²SCAN": 481.3, "PBEsol": 343.4, "LDA": 339.5, "HSE06": 439.9}, {"member": "n = 8 (Al40La8N48)", "note": "No value, as the rock salt phase distorted past our own limit of 0.40 Å rms."}, {"member": "n = 12 (Al36La12N48)", "note": "No value, as the rock salt phase distorted past our own limit of 0.40 Å rms."}], "agreement": {"margin": 2.0, "all methods": {"on_each_member's_sign": {"agree": 2, "disagree": 0}, "on_each_pair's_order": {"agree": 1, "disagree": 0}}, "r²SCAN against r²SCAN+rVV10": {"on_each_member's_sign": {"agree": 2, "disagree": 0}, "on_each_pair's_order": {"agree": 1, "disagree": 0}, "mean_difference": 38.2, "mean_absolute_difference_as_percent_of_the_mean_size": 10.2, "mean_absolute_difference_in_changes_between_members_as_percent_of_their_mean_size": 4.3}, "PBEsol against r²SCAN+rVV10": {"on_each_member's_sign": {"agree": 2, "disagree": 0}, "on_each_pair's_order": {"agree": 1, "disagree": 0}, "mean_difference": -97.5, "mean_absolute_difference_as_percent_of_the_mean_size": 26.1, "mean_absolute_difference_in_changes_between_members_as_percent_of_their_mean_size": 7.3}, "LDA against r²SCAN+rVV10": {"on_each_member's_sign": {"agree": 2, "disagree": 0}, "on_each_pair's_order": {"agree": 1, "disagree": 0}, "mean_difference": -107.0, "mean_absolute_difference_as_percent_of_the_mean_size": 28.6, "mean_absolute_difference_in_changes_between_members_as_percent_of_their_mean_size": 0.1}, "HSE06 against r²SCAN+rVV10": {"on_each_member's_sign": {"agree": 2, "disagree": 0}, "on_each_pair's_order": {"agree": 1, "disagree": 0}, "mean_difference": -8.4, "mean_absolute_difference_as_percent_of_the_mean_size": 2.2, "mean_absolute_difference_in_changes_between_members_as_percent_of_their_mean_size": 2.9}}}, {"quantity": "the wurtzite phase's gap, in eV", "methods_and_checks": ["DFT, from structures that the learned potential PET-MAD proposed. Each semilocal functional has its own relaxations, and any other method is a single point on those of r²SCAN+rVV10. The gap counts a defect's level. The nearest checks against measurements follow. The HSE06 gap, against AlScN, AlBN, AlYN and ZnMgO films: 12% off on 13 values (mark 10%); the changes are 39% off; 7 of 8 go the right way. This missed our marks."], "members": [{"member": "n = 0 (Al48N48)", "r²SCAN+rVV10": 4.89, "r²SCAN": 4.9, "PBEsol": 4.11, "LDA": 4.42, "HSE06": 5.63, "G₀W₀@r²SCAN": 6.42}, {"member": "n = 4 (Al44La4N48)", "r²SCAN+rVV10": 3.2, "r²SCAN": 3.22, "PBEsol": 2.62, "LDA": 2.72, "HSE06": 4.03}, {"member": "n = 8 (Al40La8N48)", "r²SCAN+rVV10": 2.41, "r²SCAN": 2.44, "PBEsol": 1.98, "LDA": 2.0, "HSE06": 3.19}, {"member": "n = 12 (Al36La12N48)", "r²SCAN+rVV10": 1.95, "r²SCAN": 1.98, "PBEsol": 1.48, "LDA": 1.56, "HSE06": 2.69}], "agreement": {"margin": 0.03, "all methods": {"on_each_member's_sign": {"agree": 4, "disagree": 0}, "on_each_pair's_order": {"agree": 6, "disagree": 0}}, "r²SCAN against r²SCAN+rVV10": {"on_each_member's_sign": {"agree": 4, "disagree": 0}, "on_each_pair's_order": {"agree": 6, "disagree": 0}, "mean_difference": 0.0225, "mean_absolute_difference_as_percent_of_the_mean_size": 0.7, "mean_absolute_difference_in_changes_between_members_as_percent_of_their_mean_size": 0.7}, "PBEsol against r²SCAN+rVV10": {"on_each_member's_sign": {"agree": 4, "disagree": 0}, "on_each_pair's_order": {"agree": 6, "disagree": 0}, "mean_difference": -0.565, "mean_absolute_difference_as_percent_of_the_mean_size": 18.2, "mean_absolute_difference_in_changes_between_members_as_percent_of_their_mean_size": 12.1}, "LDA against r²SCAN+rVV10": {"on_each_member's_sign": {"agree": 4, "disagree": 0}, "on_each_pair's_order": {"agree": 6, "disagree": 0}, "mean_difference": -0.437, "mean_absolute_difference_as_percent_of_the_mean_size": 14.1, "mean_absolute_difference_in_changes_between_members_as_percent_of_their_mean_size": 3.4}, "HSE06 against r²SCAN+rVV10": {"on_each_member's_sign": {"agree": 4, "disagree": 0}, "on_each_pair's_order": {"agree": 6, "disagree": 0}, "mean_difference": 0.772, "mean_absolute_difference_as_percent_of_the_mean_size": 24.8, "mean_absolute_difference_in_changes_between_members_as_percent_of_their_mean_size": 3.2}}}, {"quantity": "the barrier to uniform reversal by the layered hexagonal structure, in meV per formula unit", "methods_and_checks": ["DFT, from structures that the learned potential PET-MAD proposed. Each semilocal functional has its own relaxations, and any other method is a single point on those of r²SCAN+rVV10. A barrier is its top over the starting state, so it leaves out the larger climb from any lower structure on the way. Barriers have no measured values. The nearest checks against measurements follow, for r²SCAN+rVV10. The steepest slope of a uniform reversal's energy against its polarisation, in stress-free cells, against alloy films' coercive fields: 4.0 times as large on 9 values (mark 50%). This missed our marks. In clamped AlScN it's 6 times. Films switch by nuclei and moving walls. That slope's relative changes, against those of coercive fields: the changes are 39% off; 12 of 14 go the right way. This met our marks."], "members": [{"member": "n = 0 (Al48N48)", "r²SCAN+rVV10": 226.2, "r²SCAN": 234.8, "PBEsol": 194.5, "LDA": 194.1, "HSE06": 223.6, "RPA@r²SCAN": 243.0}, {"member": "n = 4 (Al44La4N48)", "r²SCAN+rVV10": 325.4, "r²SCAN": 333.2, "PBEsol": 272.9, "LDA": 277.3, "HSE06": 318.3}, {"member": "n = 8 (Al40La8N48)", "r²SCAN+rVV10": 317.1, "r²SCAN": 314.2, "PBEsol": 267.6, "LDA": 275.1, "HSE06": 298.8}, {"member": "n = 12 (Al36La12N48)", "note": "No value, as the reversed state had 1 of its 24 columns turn back."}], "agreement": {"margin": 2.0, "all methods": {"on_each_member's_sign": {"agree": 3, "disagree": 0}, "on_each_pair's_order": {"agree": 3, "disagree": 0}}, "r²SCAN against r²SCAN+rVV10": {"on_each_member's_sign": {"agree": 3, "disagree": 0}, "on_each_pair's_order": {"agree": 3, "disagree": 0}, "mean_difference": 4.5, "mean_absolute_difference_as_percent_of_the_mean_size": 2.2, "mean_absolute_difference_in_changes_between_members_as_percent_of_their_mean_size": 11.6}, "PBEsol against r²SCAN+rVV10": {"on_each_member's_sign": {"agree": 3, "disagree": 0}, "on_each_pair's_order": {"agree": 3, "disagree": 0}, "mean_difference": -44.6, "mean_absolute_difference_as_percent_of_the_mean_size": 15.4, "mean_absolute_difference_in_changes_between_members_as_percent_of_their_mean_size": 21.0}, "LDA against r²SCAN+rVV10": {"on_each_member's_sign": {"agree": 3, "disagree": 0}, "on_each_pair's_order": {"agree": 3, "disagree": 0}, "mean_difference": -40.7, "mean_absolute_difference_as_percent_of_the_mean_size": 14.1, "mean_absolute_difference_in_changes_between_members_as_percent_of_their_mean_size": 16.1}, "HSE06 against r²SCAN+rVV10": {"on_each_member's_sign": {"agree": 3, "disagree": 0}, "on_each_pair's_order": {"agree": 3, "disagree": 0}, "mean_difference": -9.33, "mean_absolute_difference_as_percent_of_the_mean_size": 3.2, "mean_absolute_difference_in_changes_between_members_as_percent_of_their_mean_size": 15.8}}}, {"quantity": "the barrier on the lowest free path found, in meV per formula unit", "methods_and_checks": ["DFT, from structures that the learned potential PET-MAD proposed. Each semilocal functional has its own relaxations, and any other method is a single point on those of r²SCAN+rVV10. A barrier is its top over the starting state, so it leaves out the larger climb from any lower structure on the way. On a free path the rows of atoms needn't reverse in step, so its barrier depends on the cell's size. The main method is r²SCAN+rVV10. The other methods have only the saddle that is highest in the main one. Barriers have no measured values. The nearest checks against measurements follow, for r²SCAN+rVV10. The steepest slope of a uniform reversal's energy against its polarisation, in stress-free cells, against alloy films' coercive fields: 4.0 times as large on 9 values (mark 50%). This missed our marks. In clamped AlScN it's 6 times. Films switch by nuclei and moving walls. That slope's relative changes, against those of coercive fields: the changes are 39% off; 12 of 14 go the right way. This met our marks."], "members": [{"member": "n = 0 (Al48N48)", "r²SCAN+rVV10": 95.0, "r²SCAN": 91.4, "PBEsol": 92.5, "LDA": 96.0, "HSE06": 92.0}, {"member": "n = 4 (Al44La4N48)", "r²SCAN+rVV10": 75.6, "r²SCAN": 70.8, "PBEsol": 75.7, "LDA": 79.1, "HSE06": 71.2}, {"member": "n = 8 (Al40La8N48)", "r²SCAN+rVV10": 59.1, "r²SCAN": 56.7, "PBEsol": 55.0, "LDA": 57.5, "HSE06": 55.8}, {"member": "n = 12 (Al36La12N48)", "note": "No value, for a reason that its own record gives."}], "agreement": {"margin": 2.0, "all methods": {"on_each_member's_sign": {"agree": 3, "disagree": 0}, "on_each_pair's_order": {"agree": 3, "disagree": 0}}, "r²SCAN against r²SCAN+rVV10": {"on_each_member's_sign": {"agree": 3, "disagree": 0}, "on_each_pair's_order": {"agree": 3, "disagree": 0}, "mean_difference": -3.6, "mean_absolute_difference_as_percent_of_the_mean_size": 4.7, "mean_absolute_difference_in_changes_between_members_as_percent_of_their_mean_size": 6.7}, "PBEsol against r²SCAN+rVV10": {"on_each_member's_sign": {"agree": 3, "disagree": 0}, "on_each_pair's_order": {"agree": 3, "disagree": 0}, "mean_difference": -2.17, "mean_absolute_difference_as_percent_of_the_mean_size": 2.9, "mean_absolute_difference_in_changes_between_members_as_percent_of_their_mean_size": 11.7}, "LDA against r²SCAN+rVV10": {"on_each_member's_sign": {"agree": 3, "disagree": 0}, "on_each_pair's_order": {"agree": 3, "disagree": 0}, "mean_difference": 0.967, "mean_absolute_difference_as_percent_of_the_mean_size": 2.7, "mean_absolute_difference_in_changes_between_members_as_percent_of_their_mean_size": 14.2}, "HSE06 against r²SCAN+rVV10": {"on_each_member's_sign": {"agree": 3, "disagree": 0}, "on_each_pair's_order": {"agree": 3, "disagree": 0}, "mean_difference": -3.57, "mean_absolute_difference_as_percent_of_the_mean_size": 4.7, "mean_absolute_difference_in_changes_between_members_as_percent_of_their_mean_size": 3.9}}}, {"quantity": "the polarisation that reverses by the layered hexagonal structure, in μC/cm²", "methods_and_checks": ["DFT, from structures that the learned potential PET-MAD proposed. Each semilocal functional has its own relaxations, and any other method is a single point on those of r²SCAN+rVV10. The nearest checks against measurements follow, for r²SCAN+rVV10. The polarisation, against the remanent one of AlScN, AlBN, AlYN, AlGdN, GaScN and ZnMgO films: 7% off on 15 values (mark 10%); the changes are 37% off; 6 of 6 go the right way. This met our marks."], "members": [{"member": "n = 0 (Al48N48)", "r²SCAN+rVV10": 135.0, "r²SCAN": 134.7, "PBEsol": 133.8, "LDA": 136.0}, {"member": "n = 4 (Al44La4N48)", "r²SCAN+rVV10": 128.7, "r²SCAN": 128.3, "PBEsol": 127.4, "LDA": 129.5}, {"member": "n = 8 (Al40La8N48)", "r²SCAN+rVV10": 122.2, "r²SCAN": 121.7, "PBEsol": 120.8, "LDA": 122.9}, {"member": "n = 12 (Al36La12N48)", "note": "No value, as the reversed state had 1 of its 24 columns turn back."}], "agreement": {"margin": 0.3, "all methods": {"on_each_member's_sign": {"agree": 3, "disagree": 0}, "on_each_pair's_order": {"agree": 3, "disagree": 0}}, "r²SCAN against r²SCAN+rVV10": {"on_each_member's_sign": {"agree": 3, "disagree": 0}, "on_each_pair's_order": {"agree": 3, "disagree": 0}, "mean_difference": -0.4, "mean_absolute_difference_as_percent_of_the_mean_size": 0.3, "mean_absolute_difference_in_changes_between_members_as_percent_of_their_mean_size": 1.6}, "PBEsol against r²SCAN+rVV10": {"on_each_member's_sign": {"agree": 3, "disagree": 0}, "on_each_pair's_order": {"agree": 3, "disagree": 0}, "mean_difference": -1.3, "mean_absolute_difference_as_percent_of_the_mean_size": 1.0, "mean_absolute_difference_in_changes_between_members_as_percent_of_their_mean_size": 1.6}, "LDA against r²SCAN+rVV10": {"on_each_member's_sign": {"agree": 3, "disagree": 0}, "on_each_pair's_order": {"agree": 3, "disagree": 0}, "mean_difference": 0.833, "mean_absolute_difference_as_percent_of_the_mean_size": 0.6, "mean_absolute_difference_in_changes_between_members_as_percent_of_their_mean_size": 2.3}}}]}